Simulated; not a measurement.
{"material": "amorphous Ge₄₄Te₃₂Se₂₄", "family": "selector and phase-change alloys", "design": {"base": "Ge", "second": "Se", "second_percent": 24, "third": "Te", "third_percent": 32, "fourth": null, "fourth_percent": 0}, "nominal_atomic_percent": {"Ge": 44.0, "Se": 24.0, "Te": 32.0}, "method": "One cell of this glass, which learned potentials quenched from the melt and DFT then relaxed. One cell's values scatter about the glass's. The melts were cooled under a load, which was chosen to bring six trial glasses near their measured densities. So fast a quench leaves more disorder than a real glass has, and the composition may really crystallise or unmix. VASP then calculated the cells in r²SCAN+rVV10 at one k-point, without spin. A cell counts as relaxed if no force is over 0.15 eV/Å. A learned potential proposes how the ions follow a strain or a field, and directions in which it slides are pinned. That can leave one cell's modulus a fifth too high. The moduli are Voigt's averages, an upper bound. Neighbours are counted within 0.4 Å of the sum of their covalent radii but not across four-membered rings, and their means are over the atoms. The mean bond length averages each kind of bond's median. The formation energy is from the elements' crystals and molecules, whose runs had their own cutoff and k-meshes, with no correction. The electrons' responses are plain r²SCAN's. The spectrum is of independent electrons on a finer mesh, with the empty bands raised by HSE06's shift. Tauc's line is fitted where α is 100,000 to 400,000 per cm. The index is at 1550 nm, from that spectrum alone. The index leaves out the defects' absorption, below the Tauc gap or under 0.25 eV in r²SCAN. A nearly gapless cell's index can be a fifth from the others'.", "check_against_measurements": {"summary": "Against measurements on chalcogenide films and glasses, this method's mean error, and its root-mean-square error in a change, were: density 3% low and 4% (32 cases, and 1 with no value); Young's modulus 14% low and 20% (32 cases); index 7% high and 11% (18 cases); dielectric constant κ 4% high and 24% (8 cases, and 2 with no value); Tauc gap 22% low and 29% (27 cases). Over amorphous materials of all sorts, they were 1% high and 2% for 50 bond lengths, and 1% high and 13% for 53 coordination numbers. Between like materials the Tauc gap did no better than predicting no change. There were too few cases to judge dielectric constant κ. No formation energy or thermal conductivity was compared.", "properties": {"density": {"bar": "met", "least_change_taken_as_resolved": "10%"}, "Young's modulus": {"bar": "missed, with an error in a change of 20%, against a bar of 13% and 44% for predicting no change", "least_change_taken_as_resolved": "22%"}, "refractive index": {"bar": "missed, with an error in a change of 11%, against a bar of 3.5% and 22% for predicting no change", "least_change_taken_as_resolved": "13%"}, "mean bond length": {"bar": "missed, with an error in a change of 2.7% among films, against a bar of 2% and 22% for predicting no change", "least_change_taken_as_resolved": "4%"}, "mean coordination number": {"bar": "missed, with an error in a change of 13% (15% among films), against a bar of 10% and 69% for predicting no change", "least_change_taken_as_resolved": "17%"}}, "failed": {"Tauc gap, between like materials": "an error in a change of 29%, against a bar of 9% and 24% for predicting no change"}}, "atoms_in_the_cell": {"Ge": 44, "Se": 24, "Te": 32}, "density_g_per_cm3": 5.138, "youngs_modulus_gpa": 25.369, "mean_coordination": 2.86, "mean_bond_length_angstrom": 2.607, "formation_energy_ev_per_atom": -0.043, "static_dielectric_constant": 21.632, "refractive_index": 3.897, "tauc_gap_ev": 0.687, "bulk_modulus_gpa": 19.413, "shear_modulus_gpa": 9.893, "electronic_dielectric_constant": 12.254, "hse06_gap_between_levels_at_gamma_ev": 0.854, "failures": [], "structure_from_the_learned_potential": {"cubic_cell_side_angstrom": 14.38, "positions_angstrom": {"Ge": [[5.332, 11.972, 0.001], [13.603, 11.357, 13.459], [4.438, 6.063, 4.852], [9.811, 2.236, 7.152], [4.625, 8.077, 0.17], [4.52, 1.056, 6.791], [6.89, 12.489, 11.184], [4.4, 7.949, 10.722], [13.019, 2.901, 3.337], [10.75, 12.926, 11.505], [0.73, 5.465, 6.072], [0.934, 6.22, 10.233], [3.074, 8.291, 7.695], [2.401, 14.227, 8.167], [6.376, 3.846, 0.154], [3.976, 9.46, 4.612], [8.914, 5.958, 7.958], [7.182, 0.358, 5.103], [0.485, 2.212, 13.764], [9.433, 0.641, 11.617], [8.275, 9.393, 0.35], [4.497, 2.249, 11.29], [10.794, 10.208, 4.099], [5.815, 1.736, 13.366], [9.336, 7.845, 5.491], [9.384, 10.109, 10.363], [0.292, 9.744, 4.949], [13.869, 4.542, 13.915], [3.17, 5.794, 13.762], [0.86, 7.917, 6.613], [0.972, 10.361, 10.413], [8.373, 12.503, 7.792], [12.576, 13.6, 3.905], [10.595, 3.077, 0.336], [9.893, 7.568, 10.7], [12.276, 7.858, 13.783], [0.97, 14.15, 11.356], [5.435, 9.97, 2.708], [9.476, 2.114, 3.676], [7.495, 4.388, 10.79], [13.801, 2.176, 7.584], [4.782, 1.565, 2.587], [1.683, 4.665, 2.652], [13.336, 11.209, 1.54]], "Se": [[3.467, 6.34, 8.956], [9.86, 4.089, 8.949], [7.272, 10.677, 9.277], [10.927, 11.779, 9.397], [12.593, 9.733, 12.096], [1.041, 2.411, 1.782], [2.875, 4.482, 5.995], [12.069, 4.783, 1.145], [10.506, 7.682, 7.566], [5.426, 3.516, 9.561], [9.074, 11.44, 12.443], [2.804, 7.583, 3.697], [11.007, 7.851, 3.794], [6.718, 11.817, 2.107], [0.928, 6.091, 0.722], [1.427, 1.996, 8.826], [0.116, 13.053, 2.428], [12.562, 13.463, 12.919], [5.101, 8.304, 6.408], [13.995, 5.374, 3.971], [7.55, 6.79, 9.779], [6.611, 2.37, 6.151], [13.594, 4.598, 7.704], [6.981, 0.666, 2.742]], "Te": [[3.956, 0.519, 0.326], [5.822, 12.932, 6.402], [10.828, 2.823, 12.107], [3.774, 14.145, 10.594], [8.445, 10.297, 5.235], [6.204, 9.61, 12.933], [12.839, 5.9, 11.919], [3.53, 10.288, 9.31], [11.154, 0.978, 1.825], [9.661, 14.104, 5.304], [7.72, 5.825, 5.64], [7.819, 0.081, 13.628], [11.024, 3.745, 5.194], [6.661, 7.738, 2.074], [13.969, 8.303, 8.843], [4.702, 4.179, 2.108], [12.602, 11.226, 5.785], [14.16, 8.945, 2.496], [3.366, 10.423, 1.166], [9.584, 7.336, 13.389], [6.037, 5.76, 12.855], [1.688, 11.957, 12.867], [10.759, 11.536, 1.894], [0.197, 12.699, 9.141], [8.555, 4.233, 1.51], [2.133, 7.832, 12.215], [11.757, 1.035, 8.648], [3.196, 0.827, 4.414], [7.793, 0.303, 9.583], [14.263, 1.092, 5.222], [2.335, 3.568, 12.145], [2.328, 11.358, 5.246]]}}, "structure_relaxed_by_dft": {"cubic_cell_side_angstrom": 14.366, "positions_angstrom": {"Ge": [[5.165, 11.862, 14.357], [13.721, 11.441, 13.496], [4.323, 5.872, 4.965], [9.629, 2.165, 7.077], [4.813, 7.9, 0.058], [4.429, 1.136, 6.616], [6.955, 12.451, 11.296], [4.351, 8.016, 10.824], [12.947, 2.865, 3.441], [10.828, 12.928, 11.468], [0.647, 5.382, 6.189], [0.944, 6.196, 10.328], [3.061, 8.194, 7.757], [2.294, 14.333, 8.061], [6.36, 3.869, 0.032], [3.984, 9.328, 4.694], [8.868, 6.026, 7.929], [7.086, 0.365, 4.981], [0.505, 2.164, 13.656], [9.532, 0.664, 11.548], [8.245, 9.467, 0.527], [4.598, 2.332, 11.141], [10.826, 10.241, 4.074], [5.886, 1.742, 13.227], [9.34, 7.874, 5.435], [9.381, 10.108, 10.346], [0.271, 9.611, 4.991], [13.903, 4.486, 13.956], [3.144, 5.812, 13.853], [0.847, 7.823, 6.668], [0.94, 10.394, 10.42], [8.366, 12.532, 7.758], [12.703, 13.58, 4.109], [10.576, 3.091, 0.251], [9.932, 7.593, 10.691], [12.326, 7.902, 13.852], [1.007, 14.232, 11.221], [5.326, 9.869, 2.713], [9.262, 2.222, 3.544], [7.637, 4.38, 10.703], [13.649, 2.224, 7.682], [4.691, 1.595, 2.424], [1.735, 4.385, 2.722], [13.421, 11.286, 1.593]], "Se": [[3.522, 6.327, 9.131], [9.769, 4.12, 8.907], [7.281, 10.716, 9.266], [10.985, 11.719, 9.392], [12.657, 9.782, 12.198], [1.046, 2.21, 1.663], [2.797, 4.402, 6.272], [12.063, 4.76, 1.127], [10.502, 7.711, 7.533], [5.648, 3.48, 9.379], [9.14, 11.461, 12.436], [2.734, 7.488, 3.808], [11.02, 7.878, 3.735], [6.623, 11.699, 2.082], [1.008, 5.931, 0.886], [1.264, 2.022, 8.977], [0.244, 13.046, 2.624], [12.6, 13.514, 12.936], [5.121, 8.16, 6.47], [14.019, 5.237, 4.027], [7.571, 6.854, 9.812], [6.463, 2.462, 5.889], [13.414, 4.621, 7.808], [6.835, 0.601, 2.594]], "Te": [[3.917, 0.578, 0.146], [5.764, 12.963, 6.441], [10.865, 2.89, 11.996], [3.808, 14.25, 10.446], [8.448, 10.328, 5.169], [6.357, 9.665, 12.912], [12.925, 5.942, 11.995], [3.465, 10.277, 9.294], [10.955, 0.992, 1.725], [9.594, 14.161, 5.136], [7.737, 5.846, 5.577], [7.93, 0.156, 13.608], [10.956, 3.721, 5.16], [6.667, 7.661, 2.114], [13.963, 8.265, 8.914], [4.684, 4.22, 1.999], [12.622, 11.141, 5.849], [14.042, 8.926, 2.497], [3.27, 10.245, 1.155], [9.647, 7.469, 13.384], [6.023, 5.819, 12.723], [1.805, 12.043, 12.819], [10.843, 11.661, 1.914], [0.203, 12.703, 9.049], [8.55, 4.335, 1.345], [2.034, 7.863, 12.315], [11.602, 0.979, 8.612], [3.165, 0.687, 4.227], [7.808, 0.305, 9.613], [14.34, 1.187, 5.366], [2.436, 3.63, 12.189], [2.317, 11.206, 5.362]]}}, "run_times": ["melt and quench on a learned NEP in LAMMPS, and an anneal on PET-MAD-S 1.6, 6 runs (100 atoms): 733 to 1,228 s each on 4 vCPUs (AMD EPYC, Intel Xeon).", "r²SCAN+rVV10 relaxation in VASP, 6 runs (100 atoms): 420 to 1,718 s each on 16 vCPUs (AMD EPYC, Intel Xeon).", "r²SCAN response to a field in VASP, 3 runs (100 atoms): 1,274 to 1,942 s each on 16 vCPUs (AMD EPYC, Intel Xeon).", "r²SCAN+rVV10 force constants in VASP, 3 runs (100 atoms): 475 to 529 s each on 16 vCPUs (AMD EPYC, Intel Xeon).", "r²SCAN+rVV10 elastic constants in VASP, 6 runs (100 atoms): 936 to 1,248 s each on 16 vCPUs (AMD EPYC).", "HSE06 levels in VASP, 4 runs (100 atoms): 232 to 259 s each on 16 vCPUs (AMD EPYC).", "r²SCAN optical spectrum in VASP, 4 runs (100 atoms): 631 to 716 s each on 16 vCPUs (AMD EPYC).", "r²SCAN response to a field in VASP, with no result: 95 s on 16 vCPUs (AMD EPYC)."]}